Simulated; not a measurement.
{"formula": "Sr4RhO6", "space_group": "R-3c", "property": "refractive index and optical absorption", "method": {"name": "r²SCAN by independent particles, moved to HSE06's gap, without excitons, local fields, phonons or spin–orbit coupling", "program": "dft"}, "notes": ["Optical spectrum by independent particles, in the DFT code with r²SCAN, without excitons, local fields, phonons or spin–orbit coupling. Every transition is moved up by 1.35 eV, which makes the least direct gap 1.47 eV, as in HSE06. That is also its band gap.", "The remaining notes are on the crystal's structure and ground state.", "r²SCAN can choose the wrong magnetic order, or give one to a crystal that really has none."], "caution": "Some of these results are doubtful; see the notes after them.", "values": {"refractive_index_at_589_nm": null, "onset_of_direct_absorption_at_1_per_μm_eV": null}, "structure": {"cell": {"a": 9.725, "c": 11.852}, "sites": [["Sr", "6a", 0, 0, 0.25], ["Sr", "18e", 0.3677, 0, 0.25], ["Rh", "6b", 0, 0, 0], ["O", "36f", 0.0267, 0.1842, 0.4009]], "relaxed_in": "r²SCAN", "starting_structure": "a calculated one from the Materials Project"}, "ground_state": {"method": "r²SCAN", "program": "dft", "energy_above_hull_meV_per_atom": 0, "magnetic_order": "ferromagnetic", "kind_of_order_is_decided_in_this_method": false}, "notes_on_the_results": {"notes": ["The unshifted direct gap is under 0.15 eV. The dipoles grow as one over that gap, and a shift doesn't shrink them, so the absorption near the edge can be far too high. So none of the figures in these notes is given as a value.", "The transition across r²SCAN's least direct gap, at Γ, is forbidden or nearly so: its Kane energy 2|p|²/m is under 0.01 eV. No transition at that point up to 3.0 eV higher has a mean Kane energy of 1 eV.", "Averaged over polarisations, absorption reaches 1 per μm (10⁴ cm⁻¹) at 1.50 eV, which is 0.04 eV above the band gap of 1.47 eV, and 10 per μm at 1.57 eV. At 589 nm (2.10 eV) it is 2.6 per μm.", "The polarisations' onsets lie close together: their spread, from where one reaches 1 per μm to where all do, is 0.06 eV.", "Up to 8 eV, the mean ε₂ has peaks of 8.0 at 1.7 eV, 1.8 at 3.1 eV, 5.2 at 5.8 eV and 6.4 at 7.3 eV.", "With the ions held, the mean permittivity is 5.51 in the static limit, for a long-wave index of 2.35 and a birefringence of 0.310. At 589 nm the mean refractive index is 1.19 (0.86 across c and 1.68 along c), with a birefringence of 1.481. That photon's energy lies above the direct gap, so the index there is the real part of a complex one, and can change fast with the wavelength. The mean index rises by 0.3958 from 656 to 486 nm, for an Abbe number of 0.6, which doesn't count, since the crystal absorbs at or near those wavelengths.", "Sunlight (AM1.5G) offers 30.3 mA/cm² above the band gap of 1.47 eV, of which a film 500 nm thick on a mirror, with no reflection at its front, absorbs 21.8. With only the radiative loss of a perfect absorber with that gap, the film's efficiency would be 23.2%.", "The shift exceeds the gap that it corrects, so the strength of the absorption near the edge is uncertain. In a magnet one shift for all transitions is crude, and those within an ion's own shell, which colour many such crystals, are missing. Its magnetic order, with its orbitals, has less symmetry than the given structure, and so adds to any difference between polarisations. Domains, or warmth, would average that part out.", "The order of its spins splits polarisations that the given structure makes alike, so the spread of the onsets is unsure, and the birefringence may owe something to that order.", "HSE06 can hold up moments and open a false gap in a compound of a 4d or 5d metal that is really a metal, as many ruthenates and molybdates are.", "The remaining notes are on the crystal's structure and ground state.", "The magnetic order is undecided, since the lowest states are too close to rank with confidence.", "A distortion to a lower symmetry strains the crystal by up to 0.8% and shifts atoms by up to 0.04 Å, which is averaged out in the structure that is given.", "Without a U, the gap in r²SCAN of a compound with moments on an open d shell can be several times too narrow.", "The ground state leaves out spin–orbit coupling, which is strong on Rh, and can change or remove the moments, and with them the order and any gap."], "on_the_method": {"known_error": "Our tests don't cover a spectrum that fails its checks."}}, "run_times": {"this_property": ["HSE06 single point with band energies (22 atoms, 3×3×3 k-mesh, bands at 3 k-points, spin-polarised): 4.6 min on 16 vCPUs (Intel Xeon).", "r²SCAN single point with independent-particle optics, 2 runs (22 atoms, 128 k-points, spin-polarised): 39 s (1 k-point for the optics, 76 empty bands) and 36 min (119 empty bands) on 16 vCPUs.", "Together these used 11 vCPU-hours."]}}